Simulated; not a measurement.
{"material": "amorphous SiO₂/largely crystalline HfO₂ with an oxide layer of 75% Th and 25% Ba", "family": "dipole layers between amorphous silica and largely crystalline hafnia", "design": {"dopant": "Th", "codopant": "Ba", "share": 25}, "added_cations_1e14_per_cm2": {"Ba": 1.81, "Th": 5.44}, "method": "Learned potentials made this structure. NEP89 quenched the two films, and PET-MAD relaxed them, and then, with every mass set to 25 u, melted the middle of the stack at 5000 K, held it at 3200 K for 4.5 ps, cooled it to 1400 K in 9 ps and then to 100 K, and relaxed it. r²SCAN at 500 eV (PAW, Γ point, dipole correction) then relaxed it for up to 12 steps, towards 0.12 eV/Å. Atoms tagged 0 stayed where the potentials put them, and those tagged 2 moved as one body. The undoped stacks' and crystalline oxides' values were calculated beforehand in the DFT code, with the same PAW files. A threshold shift is the vacuum step of a blank, which is the same stack with a layer of HfO₂, less this stack's.", "check_against_measurements": "This method missed its check: for six elements, differences between mean shifts were 0.32 V off, where 0.25 was allowed and predicting no change gives 0.44. That supports a large change's direction, and not its size. The other quantities are unchecked. No measured shift was compared for Ba. No measured shift was compared for Th.", "limits": "There is no silicon channel, gate metal or fixed charge, and the layer was put at the interface by hand. The potentials have no explicit long-range electrostatics. PET-MAD's energies favour large dipoles more than r²SCAN's do, so it probably exaggerates differences between layers. The slab's free faces can set its gap. The melt's height is fixed by an assumed volume for each oxide, which the added thickness mostly repeats.", "note": "This is one small glass. Its step scatters from glass to glass by 0.6 to 1.2 V, depending on the layer, so only the mean of many is a prediction. A state's shares are as the DFT code divides it among the atoms, and another division would give other shares.", "zero_of_the_shifts": "The blank only adds HfO₂ to HfO₂, which should shift nothing, yet its vacuum step lies 0.26 ± 0.05 V from that of the stack with no layer, for an unknown cause. So the zero of these shifts is unsure by about that much, and those from the blank were mostly more negative than the measured ones.", "threshold_shift_of_all_cells_V": {"mean": -0.793, "standard_error": 0.072, "cells": 128, "mean_from_the_stack_with_no_layer": -0.529}, "r2SCAN": {"vacuum_step_hafnia_less_silica_eV": -1.271, "slab_gap_eV": 3.717, "highest_filled_state_shares": {"Si": 0.04, "O": 0.95, "Hf": 0.0, "Th": 0.0, "Ba": 0.01}, "lowest_empty_state_shares": {"Si": 0.0, "O": 0.39, "Hf": 0.23, "Th": 0.38, "Ba": 0.0}, "threshold_shift_V": -0.512, "largest_force_left_eV_per_angstrom": 0.083, "dopants": {"Ba": {"effective_coordination_number": 7.01, "oxygen_bond_angstrom": 2.823, "share_of_its_oxygens_on_Si": 0.94, "share_of_its_oxygens_on_Hf": 0.35}, "Th": {"effective_coordination_number": 5.4, "oxygen_bond_angstrom": 2.332, "share_of_its_oxygens_on_Si": 0.29, "share_of_its_oxygens_on_Hf": 0.75}}, "Si_O_Si_bridges": 39, "oxygens_on_one_Si": 18, "O_O_bonds": 0}, "structure_from_the_learned_potentials": {"cell_angstrom": [10.5, 10.5, 30.0], "elements": "Si Si Si O O Si O Si O O O O O Si O Si O Si O O O Si O O Si O O O O O Si Si Si O Si Si O Si O O O O Si O Si O O O O O Si Si O O O Si Si O O O Si O O Si O O O O O O O O O O Hf O Hf Hf Hf O O Hf O O O O O O Hf Hf O Hf Hf O O Hf Hf O O Hf Hf Hf O O O Hf O Hf O Hf Hf O O O O O Hf O O Hf O O O O O O O O O O Hf O O O O O Hf O O Hf O O O Hf O O O Th Th O O Th O O O O Ba O Ba O Th Th O O O Th", "tags": "0111111110000101010111011111001000110011111001111100000000010000100101112111222211211221122121221212212121112212111211221111212112112221212222211111111111111111111111", "positions_angstrom": [[6.223, 4.49, 6.58], [6.346, 4.232, 9.708], [8.581, 2.399, 10.543], [3.339, 8.556, 10.28], [4.692, 6.503, 9.719], [9.848, 5.446, 13.367], [0.883, 5.104, 9.355], [0.601, 0.431, 15.054], [8.535, 6.355, 13.102], [4.187, 0.811, 5.929], [7.568, 8.087, 6.031], [6.368, 3.982, 8.108], [7.666, 4.291, 5.832], [4.236, 5.601, 10.991], [9.73, 7.758, 7.512], [3.547, 9.861, 11.279], [4.166, 2.169, 8.124], [5.65, 9.51, 16.496], [9.373, 4.705, 7.767], [0.31, 6.123, 14.489], [4.324, 9.596, 12.63], [1.134, 5.777, 10.795], [4.89, 8.663, 6.385], [5.518, 3.125, 14.684], [9.263, 2.324, 13.595], [7.101, 5.652, 9.911], [6.98, 0.049, 10.906], [8.838, 1.928, 12.069], [3.679, 10.112, 8.223], [10.27, 10.38, 7.24], [7.473, 0.118, 9.412], [9.988, 9.17, 8.254], [6.169, 7.696, 6.84], [6.127, 0.39, 8.405], [6.233, 7.039, 9.797], [4.944, 4.649, 14.647], [9.416, 6.224, 5.483], [9.2, 7.764, 5.978], [9.529, 3.902, 13.775], [3.45, 4.41, 14.024], [5.612, 0.307, 15.489], [0.992, 7.41, 10.859], [1.711, 8.737, 10.261], [8.571, 9.499, 8.931], [10.389, 3.931, 8.779], [6.659, 7.864, 11.097], [9.757, 3.407, 10.146], [7.131, 3.128, 10.598], [1.848, 9.962, 11.384], [1.675, 9.732, 14.948], [9.216, 4.729, 6.136], [3.746, 9.859, 6.603], [6.428, 7.874, 8.464], [5.076, 3.48, 5.975], [2.205, 9.547, 6.062], [0.645, 10.102, 5.907], [0.906, 2.618, 6.237], [0.977, 9.071, 8.874], [0.717, 1.18, 5.435], [4.919, 4.166, 10.549], [3.995, 2.358, 6.503], [5.842, 6.102, 6.542], [2.51, 2.918, 6.111], [4.596, 0.791, 8.886], [4.178, 0.694, 10.474], [0.59, 2.769, 7.857], [10.373, 3.712, 5.56], [0.164, 1.506, 13.898], [10.183, 8.895, 5.212], [0.188, 5.287, 11.979], [8.501, 1.407, 9.296], [6.086, 5.755, 14.447], [9.749, 4.599, 22.966], [5.626, 8.509, 20.344], [0.205, 6.115, 16.581], [6.522, 3.612, 17.275], [1.0, 0.464, 23.259], [6.249, 8.373, 24.356], [2.745, 3.126, 24.358], [6.249, 9.846, 22.967], [4.363, 0.262, 21.073], [1.918, 4.54, 19.662], [6.248, 1.874, 22.774], [1.002, 5.576, 21.143], [0.043, 8.427, 20.282], [4.497, 1.83, 24.731], [0.998, 1.834, 24.732], [1.334, 2.698, 19.24], [6.298, 10.381, 19.833], [9.748, 3.128, 24.359], [2.75, 9.849, 22.973], [7.54, 5.316, 17.86], [6.245, 3.125, 24.358], [6.171, 1.947, 19.624], [0.998, 7.082, 24.732], [9.752, 8.377, 24.36], [6.614, 1.983, 16.035], [2.749, 1.877, 22.773], [2.134, 6.99, 16.387], [4.498, 0.463, 23.258], [4.496, 5.711, 23.252], [8.746, 9.521, 17.156], [6.252, 7.123, 22.769], [4.436, 6.249, 21.064], [7.994, 1.83, 24.73], [9.697, 10.3, 20.285], [7.098, 8.773, 16.206], [4.964, 3.397, 18.77], [7.999, 7.08, 24.725], [0.998, 5.716, 23.256], [2.655, 1.354, 20.452], [0.994, 4.277, 24.785], [7.875, 0.428, 21.182], [8.0, 1.954, 14.54], [4.815, 6.296, 12.325], [4.497, 4.271, 24.78], [4.006, 6.654, 17.344], [1.008, 0.471, 21.17], [9.754, 1.879, 22.775], [2.749, 8.375, 24.358], [3.335, 4.865, 18.315], [8.738, 3.996, 18.862], [2.959, 7.672, 18.79], [8.076, 9.609, 19.102], [7.997, 4.272, 24.781], [8.114, 5.663, 21.226], [9.751, 9.849, 22.972], [0.843, 4.104, 16.65], [2.682, 10.318, 19.143], [6.248, 4.596, 22.966], [9.864, 6.609, 20.293], [10.416, 10.49, 18.318], [4.5, 7.078, 24.725], [2.747, 7.126, 22.772], [9.759, 7.128, 22.772], [6.313, 4.552, 19.814], [7.997, 5.711, 23.254], [8.188, 6.809, 19.114], [2.745, 4.599, 22.97], [7.998, 0.461, 23.259], [4.5, 9.52, 24.783], [7.997, 9.521, 24.784], [1.001, 9.525, 24.788], [6.335, 6.562, 20.416], [3.568, 3.181, 20.264], [5.767, 6.485, 18.3], [0.469, 5.751, 18.711], [6.639, 7.4, 13.167], [7.84, 3.04, 20.78], [5.581, 10.106, 18.002], [1.299, 1.367, 16.255], [2.723, 3.259, 15.954], [4.419, 8.438, 16.285], [9.744, 10.302, 15.62], [10.241, 8.08, 17.141], [8.075, 1.138, 17.183], [5.847, 1.402, 12.576], [2.656, 5.457, 11.207], [2.534, 7.519, 13.741], [8.772, 5.645, 16.42], [9.986, 2.336, 17.799], [1.756, 9.248, 17.375], [4.396, 5.059, 16.151], [9.43, 1.82, 19.869], [4.196, 2.317, 17.248], [3.412, 8.414, 20.771]]}, "structure_after_r2SCAN": {"cell_angstrom": [10.5, 10.5, 30.0], "elements": "Si Si Si O O Si O Si O O O O O Si O Si O Si O O O Si O O Si O O O O O Si Si Si O Si Si O Si O O O O Si O Si O O O O O Si Si O O O Si Si O O O Si O O Si O O O O O O O O O O Hf O Hf Hf Hf O O Hf O O O O O O Hf Hf O Hf Hf O O Hf Hf O O Hf Hf Hf O O O Hf O Hf O Hf Hf O O O O O Hf O O Hf O O O O O O O O O O Hf O O O O O Hf O O Hf O O O Hf O O O Th Th O O Th O O O O Ba O Ba O Th Th O O O Th", "tags": "0111111110000101010111011111001000110011111001111100000000010000100101112111222211211221122121221212212121112212111211221111212112112221212222211111111111111111111111", "positions_angstrom": [[6.223, 4.49, 6.58], [6.351, 4.246, 9.71], [8.579, 2.388, 10.528], [3.36, 8.553, 10.246], [4.7, 6.487, 9.706], [9.76, 5.483, 13.361], [0.851, 5.121, 9.356], [0.507, 0.441, 15.071], [8.493, 6.448, 13.096], [4.187, 0.811, 5.929], [7.568, 8.087, 6.031], [6.368, 3.982, 8.108], [7.666, 4.291, 5.832], [4.209, 5.621, 10.99], [9.73, 7.758, 7.512], [3.569, 9.836, 11.271], [4.166, 2.169, 8.124], [5.548, 9.446, 16.499], [9.373, 4.705, 7.767], [0.205, 6.089, 14.538], [4.358, 9.569, 12.617], [1.118, 5.771, 10.803], [4.89, 8.663, 6.385], [5.344, 3.059, 14.729], [9.164, 2.353, 13.587], [7.118, 5.659, 9.899], [6.993, 0.071, 10.9], [8.823, 1.906, 12.056], [3.679, 10.112, 8.223], [10.27, 10.38, 7.24], [7.474, 0.123, 9.402], [9.988, 9.17, 8.254], [6.169, 7.696, 6.84], [6.127, 0.39, 8.405], [6.238, 7.035, 9.795], [4.855, 4.614, 14.598], [9.416, 6.224, 5.483], [9.2, 7.764, 5.978], [9.373, 3.942, 13.722], [3.358, 4.393, 13.969], [5.513, 0.259, 15.515], [1.027, 7.407, 10.863], [1.729, 8.732, 10.251], [8.571, 9.499, 8.931], [10.389, 3.931, 8.779], [6.649, 7.863, 11.093], [9.762, 3.395, 10.147], [7.136, 3.129, 10.581], [1.874, 9.947, 11.384], [1.62, 9.778, 14.924], [9.216, 4.729, 6.136], [3.746, 9.859, 6.603], [6.428, 7.874, 8.464], [5.076, 3.48, 5.975], [2.205, 9.547, 6.062], [0.645, 10.102, 5.907], [0.906, 2.618, 6.237], [0.977, 9.071, 8.874], [0.717, 1.18, 5.435], [4.954, 4.195, 10.608], [3.995, 2.358, 6.503], [5.842, 6.102, 6.542], [2.51, 2.918, 6.111], [4.596, 0.791, 8.886], [4.183, 0.681, 10.472], [0.59, 2.769, 7.857], [10.373, 3.712, 5.56], [0.068, 1.574, 13.968], [10.183, 8.895, 5.212], [0.172, 5.334, 12.013], [8.495, 1.413, 9.268], [6.057, 5.62, 14.297], [9.569, 4.434, 23.027], [5.464, 8.382, 20.392], [0.108, 6.055, 16.624], [6.395, 3.54, 17.3], [0.82, 0.299, 23.32], [6.069, 8.207, 24.416], [2.565, 2.961, 24.419], [6.069, 9.681, 23.027], [4.169, 0.108, 21.142], [1.865, 4.488, 19.736], [6.068, 1.709, 22.834], [0.846, 5.444, 21.204], [-0.139, 8.299, 20.343], [4.317, 1.664, 24.792], [0.818, 1.669, 24.792], [1.158, 2.675, 19.376], [6.156, 10.235, 19.871], [9.568, 2.963, 24.419], [2.57, 9.684, 23.033], [7.403, 5.236, 17.906], [6.065, 2.96, 24.418], [6.008, 1.812, 19.66], [0.819, 6.917, 24.792], [9.572, 8.212, 24.421], [6.509, 1.941, 16.032], [2.569, 1.711, 22.833], [2.006, 6.985, 16.416], [4.318, 0.297, 23.318], [4.316, 5.546, 23.312], [8.64, 9.494, 17.15], [6.072, 6.958, 22.83], [4.235, 6.122, 21.08], [7.814, 1.664, 24.79], [9.532, 10.193, 20.308], [7.005, 8.742, 16.187], [4.824, 3.265, 18.781], [7.819, 6.914, 24.786], [0.818, 5.55, 23.316], [2.482, 1.259, 20.524], [0.814, 4.111, 24.845], [7.71, 0.233, 21.237], [7.881, 1.964, 14.5], [4.686, 6.411, 12.313], [4.317, 4.105, 24.84], [3.888, 6.596, 17.362], [0.838, 0.336, 21.224], [9.574, 1.713, 22.835], [2.569, 8.21, 24.419], [3.249, 4.769, 18.31], [8.596, 3.928, 18.943], [2.836, 7.638, 18.801], [7.934, 9.539, 19.082], [7.817, 4.107, 24.841], [7.936, 5.506, 21.284], [9.571, 9.684, 23.032], [0.762, 4.047, 16.662], [2.508, 10.277, 19.182], [6.068, 4.431, 23.027], [9.716, 6.471, 20.329], [10.286, 10.425, 18.345], [4.32, 6.912, 24.785], [2.567, 6.961, 22.832], [9.579, 6.963, 22.833], [6.142, 4.448, 19.828], [7.817, 5.546, 23.314], [8.025, 6.71, 19.202], [2.565, 4.433, 23.03], [7.818, 0.296, 23.319], [4.321, 9.354, 24.844], [7.817, 9.356, 24.844], [0.821, 9.359, 24.849], [6.166, 6.44, 20.46], [3.445, 3.068, 20.292], [5.643, 6.412, 18.316], [0.382, 5.673, 18.762], [6.536, 7.436, 13.174], [7.664, 2.931, 20.823], [5.459, 9.991, 18.024], [1.167, 1.336, 16.32], [2.65, 3.235, 15.905], [4.342, 8.354, 16.265], [9.672, 10.231, 15.594], [10.113, 8.026, 17.166], [7.996, 1.108, 17.151], [5.822, 1.429, 12.542], [2.636, 5.387, 11.163], [2.406, 7.515, 13.756], [8.684, 5.545, 16.51], [9.905, 2.314, 17.874], [1.616, 9.218, 17.385], [4.306, 5.096, 16.081], [9.231, 1.706, 19.909], [4.078, 2.246, 17.228], [3.224, 8.292, 20.828]]}, "run_times": ["melt and quench of 2 cells with the learned potential PET-MAD, 64 runs (166 atoms): 2,287 to 4,981 s each on 4 vCPUs (AMD EPYC, Intel Xeon).", "r²SCAN relaxation, 128 runs (166 atoms): 161 to 1,592 s each on 16 vCPUs (AMD EPYC, Intel Xeon).", "HSE06 single point, 4 runs (166 atoms): 442 to 631 s each on 16 vCPUs (AMD EPYC)."]}